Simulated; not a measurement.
{"film": "amorphous In–Ga oxide (In:Ga = 3:1)", "defect": "one H in an oxygen vacancy", "method": "Plane-wave PAW DFT in VASP 6.6.1, with the potentials In_d, Ga_d_GW, Zn, O and H, at 450 eV, in a periodic amorphous cell of about 72 metal atoms, made self-consistent at the one k-point (¼, ¼, ¼). Each run begins with a rough one in PBEsol, which in a charged cell gives a BRMIX warning, as it starts from neutral atoms. Every run is a single point at a structure that r²SCAN relaxed in our DFT code, in a cell that a learned potential had quenched. A defect's structure is a minimum from a search about one site. It needn't be the lowest there, nor its charge the stable one. The cell has one defect for about 100 O, and a uniform background cancels any charge. Its O are matched to the perfect film's by the least movement, which also names any vacant site, and a distance from the defect is from the nearest of that site and its H. r²SCAN and LAK are meta-GGAs, and HSE06 is a screened hybrid. A shift is a core electron's binding energy, as XPS sees it, less its element's mean in the perfect cell. An initial-state shift has no hole, and is that of the depth of r²SCAN's 1s level, for the metals too. A shift with the hole comes from the cost in total energy of taking an electron from one atom's O 1s, In 3d, Ga 2p or Zn 2p shell and out of the cell, while the valence electrons relax, without spin, and the atoms and the other core electrons are held. That cost less the 1s level's depth is set against its mean over eight O, or two atoms of that metal, drawn at random from the perfect cell, and the difference is added to the initial-state shift. A defect's cell is aligned with the perfect one on the levels of the half of the atoms that lie furthest from the defect. The atoms described are any hydroxyl's O, the nearest metal to any H on metal and, where electrons are trapped, the nearby metal or pair of metals whose spheres gain most s electrons in r²SCAN. Beside an H, those must also match the metals that hold the electrons in our DFT code. If that leaves no O or no metal, the most changed one is added, which is that within 4 Å whose 1s level the defect moves most, up or down. In, Ga and Zn count as bonded to O within 2.65, 2.35 and 2.5 Å, and to H within 2.45, 2.2 and 2.25, and H to O within 1.3.", "film's_making": "The film is modelled by 8 cubic, periodic and stoichiometric cells of 180 atoms, with no surface and no hydrogen of their own. A learned potential cooled each from a melt, at 10 K/ps from 1,900 to 700 K, at no pressure. r²SCAN relaxed the cells to zero pressure, though a cube keeps a shear stress of about 1 GPa, and aged them: it put a vacancy (neutral, and +2) or a proton at each O, or a hydride beside each metal atom, relaxed, undid that and relaxed again, and kept any form that was over 0.04 eV lower with no O–O or metal–metal bond. A wider search can still find lower ones. A sputtered or ALD film isn't made so, and its structure may differ.", "known_errors": "An initial-state shift can have the wrong sign beside a defect: in our first 450 or so defects, r²SCAN's hole added 0.4 to 1.0 eV at a hydroxyl, and took 0.3 to 1.0 eV from a metal with trapped electrons, 0.2 ± 0.1 from a hydride's metal and 0.1 ± 0.2 from an O beside a vacancy. Beside a charged defect that was alone, with no free carriers, the shifts would be roughly 0.2 eV higher for each positive charge and lower for each negative one, which can be 100% of them, and that isn't added. The few drawn atoms leave the zero of the shifts with a hole unsure by about 0.04 eV, or 8% of a shift of 0.5 eV. In five defects' cells, a cutoff of 600 eV or four k-points moved r²SCAN's shifts by at most 0.01 eV, or 2% of their mean size. Between gases, such shifts were within about 5% of those of PySCF with all electrons, though each metal had only two or three gases. No larger cell was tried, and no second code has repeated a film.", "lab_check": "Against hydroxyls' measured O 1s shifts in eight crystalline hydroxides and oxyhydroxides, r²SCAN's were 14% (0.16 eV) off on average, mostly too small, which passes our bar of 25%. LAK's and HSE06's were 12% off. In amorphous InGaZnO₄, ZnGa₂O₄ and ZnAl₂O₄, seven separations of O 1s from a metal's line, less the same in that metal's own oxide, were 92% (0.23 eV) off in r²SCAN, which misses that bar, though the sources themselves scatter by 0.1 to 0.3 eV. The shifts of metal–metal bonds in GaSe and InSe had the right sign and were 33% too small, but are too few for a test. No shift at a vacancy or a hydride was checked.", "series": "XPS shifts: single H atoms in oxygen vacancies in amorphous In–Ga oxide (In:Ga = 3:1)", "cell": {"name": "cell 4, site 145", "atoms_with_no_defect": "In54 Ga18 O108", "side_Å": 13.26, "film's_density_g/cm³": 6.51}, "charge": "+1", "hydrogen_is": "H on metal", "metals_about_the_vacant_site_in_the_perfect_film": "In4", "atoms_within_4_Å_of_the_defect_or_described_below,_by_their_numbers_in_this_cell,_xyz_in_Å": "the vacant site: 0.43 -0.13 0.03; H 179: 0.00 0.00 0.00; In 51: 0.07 1.47 1.17; In 25: -1.54 -1.21 0.92; O 96: 2.30 1.12 -0.80; In 29: 0.58 0.94 -2.18; O 176: -0.72 2.23 -1.01; O 101: 1.80 0.44 2.12; In 43: 2.90 -0.39 0.65; O 123: -0.75 -2.39 -0.59; O 148: -0.96 0.15 2.49; O 84: -2.93 0.03 0.06; O 76: 0.22 -2.41 1.85; O 118: -0.48 -0.71 -2.95; In 27: 1.01 -3.28 0.12; O 116: 2.81 -2.26 -0.26; In 38: 0.81 -0.99 3.32; In 41: -2.74 1.70 -1.16; O 73: 1.13 3.30 1.11; O 138: 2.18 -0.03 -3.33; O 156: -1.33 3.20 1.61; Ga 64: -1.52 -2.97 -2.10", "atoms": [{"line": "O 1s of atom 96", "is": "the most changed O within 4 Å", "neighbours_(and_how_many_O_each_metal_has)": "In at 2.18 Å (5 O), In at 2.20 Å (6 O), In at 2.22 Å (5 O), In at 2.40 Å (6 O)", "from_the_defect_Å": 2.4, "in_the_perfect_film": "In at 2.15 Å (6 O), In at 2.15 Å (5 O), In at 2.24 Å (6 O), In at 2.24 Å (6 O)", "moved_from_there_Å": 0.24, "initial-state_shift_in_r²SCAN_eV": 0.23, "of_which_the_change_from_the_perfect_film_eV": 0.24, "shift_with_the_hole_eV": {"r²SCAN": -0.12, "LAK": -0.13, "HSE06": -0.11}}, {"line": "In 3d of atom 51", "is": "the nearest metal to an H on metal", "neighbours": "O at 2.12, 2.13, 2.22, 2.27 and 2.44 Å; H at 1.88 Å; nearest metal In at 3.14 Å", "from_the_defect_Å": 1.88, "in_the_perfect_film": "O at 2.09, 2.10, 2.11, 2.22, 2.38 and 2.48 Å; nearest metal In at 3.12 Å", "moved_from_there_Å": 0.13, "initial-state_shift_in_r²SCAN_eV": 0.36, "of_which_the_change_from_the_perfect_film_eV": 0.09, "shift_with_the_hole_eV": {"r²SCAN": 0.17, "LAK": 0.18, "HSE06": 0.16}}], "other_atoms_within_4_Å": {"columns": "the atom (and its neighbours), its distance from the defect in Å, its initial-state shift in r²SCAN, and the change in that from the perfect film, in eV", "rows": ["In 25 (5 O and 1 H, was 6 O) 2.16 -0.25 0.28", "In 29 (5 O and 1 H, was 6 O) 2.44 0.09 0.30", "O 176 (In4) 2.55 0.55 0.14", "O 101 (In3, was In3Ga) 2.56 -0.14 -0.18", "In 43 (5 O) 2.56 0.21 0.00", "O 123 (In2Ga) 2.58 -0.02 0.15", "O 148 (In4) 2.67 -0.29 -0.07", "O 84 (In3) 2.93 -0.25 0.02", "O 76 (In4) 2.93 0.04 0.13", "O 118 (In2Ga) 3.08 -0.39 0.07", "In 27 (5 O) 3.20 0.04 0.00", "O 116 (In4) 3.21 0.52 0.11", "In 38 (6 O) 3.42 -0.42 -0.06", "In 41 (5 O) 3.42 0.21 0.03", "O 73 (In4) 3.66 0.32 -0.04", "O 138 (In4) 3.79 -0.41 0.06", "O 156 (In2Ga) 3.82 0.33 -0.01", "Ga 64 (4 O) 3.94 -0.09 0.00"]}, "initial-state_shifts_in_r²SCAN_of_the_cell's_107_O": {"mean_change_from_the_perfect_film_of_the_12_within_4_Å_eV": 0.05, "greatest_eV": {"here": 0.73, "at_the_same_sites_in_the_perfect_film": 0.73}, "number_over_+0.8_eV": {"here": 0, "at_the_same_sites_in_the_perfect_film": 0}}, "rough_addition_to_the_shifts_beside_the_defect_if_it_were_alone,_with_no_background_or_free_carriers,_as_a_point_charge_in_the_film's_calculated_static_permittivity_eV": 0.17, "mean_seconds_for_one_hole_on_16_vCPUs,_with_the_last_two_starting_from_r²SCAN's_orbitals": {"the start in PBEsol": 280, "r²SCAN": 368, "LAK": 590, "HSE06": 2620}, "run_times": ["r²SCAN ground state, with core levels and field gradients, in VASP, 2 runs (180 atoms): 552 to 614 s each on 16 vCPUs (AMD EPYC).", "single points with a core hole in r²SCAN, then LAK, then HSE06, in VASP, 2 runs (180 atoms): 3,395 to 4,328 s each on 16 vCPUs (AMD EPYC, Intel Xeon).", "LAK ground state, with core levels and field gradients, in VASP (180 atoms): 825 s on 16 vCPUs (AMD EPYC).", "HSE06 ground state, with core levels and field gradients, in VASP (180 atoms): 2,797 s on 16 vCPUs (AMD EPYC)."]}